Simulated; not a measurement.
{"formula": "Te4O9", "space_group": "R-3", "property": "band gap's change with temperature", "method": {"name": "the non-adiabatic theory of Allen, Heine and Cardona, with r²SCAN's electrons and harmonic phonons from displaced atoms in a supercell", "program": "VASP 6.6.1, with our DFT code for the Born charges, the electronic permittivity and the expansion's effect on the gap; UPET 0.3.1 for the learned potentials; phonopy 4.13.0 to test the phonons; and our own scripts for the force constants, the longest polar waves, Fröhlich's estimate and the expansion", "known_error": "In our tests on tetrahedral group IV, III–V and II–VI semiconductors, 12 slopes near 300 K were typically 12% off measurement, mostly too gentle, and 15 zero-point shifts 40% off (most against the values in Miglio et al., arXiv:2011.12765), mostly too large in size, but other crystals may err far more: in LiH the method missed nearly all of the gap's measured fall from 0 to 300 K."}, "notes": ["The thermal expansion is by the quasi-harmonic approximation to first order, in the learned potential PET-OMAD, on a structure that the potential relaxed and DFT didn't. Its strains are put on the cell that is given, and DFT gives their effect on the gap.", "That expansion may be far off, as the learned potential that gives it has no dispersion, which layers, chains and molecules need.", "The phonons were calculated in one supercell, of 52 atoms and with one wave vector for its electrons, and interpolated to a mesh of 12×12×12, with a correction for longer polar waves.", "A broadening of the levels by 20 meV leaves the polar phonons' part of the slope unsure by about 20%, and usually too steep.", "With Te, spin–orbit coupling can change an edge and its shift.", "Each shift, and each change of the cell, is from the static crystal, whose atoms are at rest. A band edge's shift is positive upward in energy. The edges' wave vectors are the ground state's, and a real or warm crystal may order its valleys otherwise. Excitons, spin–orbit coupling and the phonons' anharmonicity are left out.", "The vibrations are calculated without rVV10, in the cell that was relaxed with it.", "In our tests on layered HfS₂ and MoSe₂, the gap's fall from 0 to 300 K at a fixed lattice was a fifth and a half of the measured one (PMC9502516 and PMC8978178), and the expansion made both misses larger.", "Fröhlich's binding, αħω, is what the field of the polar phonons alone would give a carrier at its band edge, and is only for comparison. Its mass is the square of the mean of √m over directions and over the edge's bands, a polar phonon's energy from the edge.", "A band edge's k is in the reciprocal vectors of the cell that is given.", "The remaining notes are on the crystal's structure and ground state.", "The gap in r²SCAN+rVV10 is typically 20 to 30% too narrow, by our tests."], "caution": "Some of these results are doubtful; see the notes after them.", "values": {"slope_at_300_K_meV_per_K": null, "zero_point_shift_meV": null, "shift_at_300_K_meV": null}, "structure": {"cell": {"a": 9.327, "c": 14.463}, "sites": [["Te", "6c", 0, 0, 0.1817], ["Te", "18f", 0.0214, 0.2847, 0.5808], ["O", "18f", 0.0187, 0.1736, 0.2593], ["O", "18f", 0.0303, 0.7713, 0.5461], ["O", "18f", 0.0328, 0.1795, 0.9004]], "relaxed_in": "r²SCAN+rVV10", "starting_structure": "a measured one from the Crystallography Open Database"}, "ground_state": {"method": "r²SCAN+rVV10", "program": "our DFT code", "energy_above_hull_meV_per_atom": 0, "band_gap_eV": 2.81, "band_gap_with_spin_orbit_eV": 2.8, "magnetic_order": "none"}, "notes_on_the_results": {"notes": ["No value is given.", "In r²SCAN a phonon branch is imaginary or nearly so between the wave vectors that were calculated.", "Either the crystal is close to a distortion or the interpolation fails, and harmonic averages can't be trusted.", "The run's numbers follow all the same, and may be far off.", "At a fixed lattice, zero-point motion moves the valence edge (at the zone-boundary point k = (0, 0.5, 1)) by +239 meV and the conduction edge (at the zone-boundary point k = (0, 0, 1.5)) by −228, and so the gap by −467.", "At 300 K these are +320, −282 and −602 meV.", "For comparison, the long-range field of polar phonons alone would bind a hole by 229 meV (α = 3.8, with ⟨√m⟩² = 2.7 electron masses), and an electron by 151 meV (α = 2.5, with ⟨√m⟩² = 1.2 electron masses).", "That is Fröhlich's αħω, with ε∞ = 4.7, ε₀ = 16.3 and a mean polar phonon of 61 meV.", "The phonons' mean energy is 45 meV.", "The atoms' root mean square displacements along one axis at 0 and 300 K are, in pm: O 5.9 and 11.3; Te 3.4 and 9.5.", "The expansion changes the volume by +0.56% at 0 K and +1.52% at 300 K, by which temperature it has changed a by +0.43% and c by +0.66%.", "That would move the gap by −4 meV at 0 K and +1 meV at 300 K, with a slope of +0.011 meV/K.", "At a fixed lattice, the gap changes by −0.779 meV/K near 300 K.", "With that expansion, which is itself unsure, the gap's shifts at 0 and 300 K would be −471 and −601 meV, with a slope of −0.768 meV/K.", "None of these shifts is settled.", "Halving that mesh moves the shifts at 0 and 300 K by 7 and 4 meV, and the slope by 0.00 meV/K.", "Some phonons come out imaginary or next to zero from the interpolation, and the imaginary ones are left out.", "In VASP's runs for the vibrations, the gap between the wave vectors of the ground state's edges is 2.82 eV before any shift.", "The modes that slide and bend the layers are therefore rough, and so is the slope, which they feed."]}, "run_times": {"this_property": ["Our DFT code, r²SCAN single point (26 atoms, 50 k-points): 9 s on 4 vCPUs (AMD EPYC).", "Our DFT code, r²SCAN DFPT permittivity and Born charges with their ground state (26 atoms, 50 k-points, 72-point k-mesh for the field's response in a reduced basis): 4.8 min on 16 vCPUs (AMD EPYC).", "The learned potential PET-OMAD, relaxation, and quasi-harmonic phonons in supercells (26-atom unit cell): 4.6 min on 4 vCPUs (AMD EPYC).", "Our DFT code, r²SCAN+rVV10 single point, 4 runs (26 atoms, 5×5×5 k-mesh): 9 to 19 s each on 16 vCPUs, summing to 53 s.", "Our DFT code, r²SCAN+rVV10 single point with band energies, 4 runs (26 atoms, 32 k-points, bands at 33 k-points): 8 to 19 s each on 16 vCPUs (AMD EPYC), summing to 45 s."]}}